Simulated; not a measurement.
{"formula": "Cr2AsP", "space_group": "Pmmn", "property": "electric field gradients and quadrupole couplings", "method": {"name": "r²SCAN", "program": "dft", "known_error": "In our tests on 74 crystals, none a known magnet or with a U, 83 quadrupole couplings lay typically 10% from the measured ones, but small ones can be far off, and in four salts with nearly degenerate d orbitals Fe's Mössbauer splittings were mostly 1.6 to 3 times too large."}, "notes": ["The gradients are for atoms at rest. Vzz is the tensor's principal value of largest size. A coupling is the size of eQVzz/h, for the isotope's tabulated quadrupole moment Q (Stone, IAEA, INDC(NDS)-0833, 2021).", "The gradients are those of the magnetic state, whose order, uneven filling of the orbitals or slight distortion can give a site a gradient or an asymmetry that the structure's symmetry forbids. Where it makes a site's atoms differ, the largest is given. An NQR line leaves out the hyperfine field of that order, which would split it.", "The remaining notes are on the crystal's structure and ground state.", "r²SCAN can give a metal moments that are too large, or that the real one lacks, and can choose the wrong order.", "r²SCAN's large moments on Cr made several metals' volumes over 5% too large in our tests."], "caution": "Some of these results are doubtful; see the notes after them.", "structure": {"origin_choice": 2, "cell": {"a": 3.63, "b": 5.604, "c": 6.131}, "sites": [["Cr", "4e", 0.25, 0.001, 0.2299], ["As", "2a", 0.25, 0.25, 0.5825], ["P", "2b", 0.25, 0.75, 0.9069]], "relaxed_in": "r²SCAN", "starting_structure": "a calculated one from the Open Quantum Materials Database"}, "values": {"sites": {"Cr": {"Vzz_1e21_V_per_m2": -2.31, "asymmetry": 0.48, "isotope": "53Cr", "quadrupole_coupling_size_MHz": 8.38, "highest_NQR_line_MHz": 4.35}, "As": {"Vzz_1e21_V_per_m2": 2.19, "asymmetry": 0.08, "Vzz_axis": "along b", "isotope": "75As", "quadrupole_coupling_size_MHz": 16.4, "highest_NQR_line_MHz": 8.23}, "P": {"Vzz_1e21_V_per_m2": -0.19, "asymmetry": 0.06}}}, "ground_state": {"method": "r²SCAN", "program": "dft", "energy_above_hull_meV_per_atom": 0, "magnetic_order": "antiferromagnetic"}, "notes_on_the_results": {"notes": ["By Löwdin's projections, As's p orbital along the axis of Vzz holds 1.26 electrons, and the two across it 1.28 each on average. These counts move charge from anions to cations, so they compare only between sites with like neighbours, and to about 0.03 electron. In our tests an imbalance of under 0.2 electron followed the gradient poorly.", "At Cr and P, a coarser mesh of k-points may change the gradient by up to a quarter, or by 0.04 × 10²¹ V/m² where it is small.", "The remaining notes are on the crystal's structure and ground state.", "The crystal's relaxation moved far from the starting structure."]}, "run_times": {"this_property": ["r²SCAN single point with electric field gradients, 2 runs (16 atoms, spin-polarised): 23 s (360 k-points) and 41 s (756 k-points) on 16 vCPUs (AMD EPYC).", "r²SCAN single point (16 atoms, 360 k-points, spin-polarised): 36 s on 16 vCPUs (AMD EPYC).", "Together these used 27 vCPU-minutes."]}}